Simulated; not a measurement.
{"formula": "NiV4S8", "space_group": "C2/m", "property": "surface energy and band edges", "of": {"face": "(3 1 -2)", "terminations": ["S, with S at 0.17 Å and 2 V at 0.63 Å beneath it as cut", "S, with S at 0.18 Å and V at 0.54 Å beneath it as cut"]}, "method": {"name": "r²SCAN on a slab", "program": "dft", "known_error": "Magnets with a gap are untested, and on ten faces of other crystals ionisation energies were on average 0.8 eV too low in r²SCAN and 0.4 eV off in HSE06, and up to 1.7 and 1.1 too low."}, "notes": ["Those differ slightly, which adds to the error of any difference between the runs, and can by itself fail a check.", "The slab was started in the crystal's magnetic order, and no other was tried at the face.", "The band edges given are the crystal's own.", "The surface stress is rough: in our test on one face of a metal, it went from 0.8 to 1.9 N/m with the mesh and the thickness.", "The moments are sizes, for each element's outermost atoms, however deep those lie. Each is within a sphere whose radius is about 0.4 of its atom's shortest bond, so a change in that bond at the face changes the value by that alone.", "The cut breaks 5.7 Ni–S (2.40 to 2.45 Å), 5.7 V–S (2.32 to 2.35 Å), 4.3 V–V (2.98 to 3.06 Å) and 2.8 Ni–V (2.88 to 2.89 Å) bonds per nm², for the two new faces together.", "The slab's two sides differ, so its energy and stress are their means, and any pair of numbers is in the order of the terminations.", "The slab's atoms weren't shaken in DFT, so any distortion that orders the orbitals at the face may have been missed. In our tests with a U on six faces whose ions have a choice of orbitals, shaking lowered two surface energies, by 12 and 23%.", "The slab is bare and stoichiometric. A learned potential (PET-OMat) chose its cut and starting positions, from which r²SCAN relaxed it, with its middle held. A reconstruction may have been missed.", "The remaining notes are on the crystal's structure and ground state.", "r²SCAN's large moments can open a gap in a chalcogenide or pnictide of Fe, Co or Ni that is really a metal, as FeSe is, though a real gap may also be over twice as wide.", "r²SCAN can choose the wrong magnetic order, or give one to a crystal that really has none."], "caution": "Some of these results are doubtful; see the notes after them.", "structure": {"cell": {"a": 11.195, "b": 6.789, "c": 7.993, "beta": 133.49}, "sites": [["Ni", "2a", 0, 0, 0], ["V", "4h", 0, 0.2805, 0.5], ["V", "4i", 0.2762, 0, 0.0391], ["S", "4i", 0.0136, 0, 0.318], ["S", "4i", 0.4415, 0, 0.6581], ["S", "8j", 0.2093, 0.2474, 0.1684]], "relaxed_in": "r²SCAN", "starting_structure": "a calculated one from the Materials Project", "slab": {"atoms": 156, "thickness_A": 18.8, "surface_cell": {"a": 6.72, "b": 21.19, "gamma": 99.2}}}, "values": {"mean_surface_energy_J_per_m2": 0.41, "ionisation_energy_eV": [5.65, 5.58], "electron_affinity_eV": [5.42, 5.36], "work_function_eV": [5.55, 5.48], "mean_tensile_surface_stress_averaged_over_directions_N_per_m": 1.2, "outer_atoms_move_out_from_slab_middle_A": [{"S": 0.02}, {"S": 0.02}], "moment_within_spheres_of_topmost_atoms_μB": [{"V": 1.01, "Ni": 1.29}, {"V": 0.97, "Ni": 1.13}], "their_moment_within_spheres_in_the_crystal_μB": [{"V": 1.37, "Ni": 1.25}, {"V": 1.36, "Ni": 1.25}]}, "ground_state": {"method": "r²SCAN", "program": "dft", "energy_above_hull_meV_per_atom": 22, "magnetic_order": "antiferromagnetic"}, "notes_on_the_results": {"notes": ["The slab has no gap. That may be because its faces have states of their own or charge passes between them, but also because its d or f electrons have filled other orbitals than in the crystal, so all its values are doubtful.", "A calculation of the band edges in HSE06 failed.", "Another cut of this face gives 0.47 J/m², as the mean of its two sides.", "The remaining notes are on the crystal's structure and ground state.", "In its magnetic order, a distortion shifts atoms by up to 0.03 Å, which is averaged out in the structure that is given."]}, "run_times": {"this_property": ["The learned potential PET-OMat, first guess at the structure, which DFT may not use (26 atoms): 10 s on 4 vCPUs (AMD EPYC).", "The learned potential PET-OMat, screening and relaxations of candidate slabs, 4 runs: from 61 s (at most 96 atoms, 1 face) to 6.8 min (at most 200 atoms, 6 faces) on 16 vCPUs, summing to 15 min.", "r²SCAN single point, 10 runs (spin-polarised, cell with vacuum): from 4.2 min (156 atoms, 10 k-points) to 44 min (156 atoms, 27 k-points) on 32 vCPUs, summing to 2.6 h.", "r²SCAN single point, 25 runs (spin-polarised): from 31 s (52 atoms, 6 k-points, cell with vacuum) to 6.3 min (78 atoms, 40 k-points, cell with vacuum) on 16 vCPUs, summing to 73 min.", "r²SCAN single point, 3 runs (26 atoms, spin-polarised): from 4.1 min (9 k-points, cell with vacuum) to 45 min (567 k-points) on 16 vCPUs (AMD EPYC), summing to 55 min.", "r²SCAN relaxation in a fixed cell, 10 runs (spin-polarised, cell with vacuum): from 50 s (26 atoms, 16 k-points, 6 steps) to 11 min (104 atoms, 8 k-points, 8 steps) on 16 vCPUs, summing to 44 min.", "r²SCAN relaxation in a fixed cell, 5 runs (spin-polarised, cell with vacuum): from 7.0 min (104 atoms, 24 k-points, 6 steps) to 15 min (156 atoms, 12 k-points, 8 steps) on 32 vCPUs, summing to 50 min.", "HSE06 single point with band energies (26 atoms, 18 k-points, bands at 4 k-points, spin-polarised): 2.6 min on 16 vCPUs (AMD EPYC).", "PBEsol+U single point, 6 runs (26 atoms, 9 k-points, spin-polarised): 27 to 57 s each on 4 vCPUs (AMD EPYC), summing to 4.5 min.", "PBEsol+U search for the lowest filling of the orbitals (26 atoms, 9 k-points, spin-polarised, light settings): 9.1 min on 4 vCPUs (AMD EPYC).", "HSE06 single point with band energies (26 atoms, 18 k-points, bands at 4 k-points, spin-polarised): 18 min on 16 vCPUs (AMD EPYC).", "r²SCAN single point with band energies (26 atoms, 18 k-points, bands at 1 k-point, spin-polarised): 33 s on 4 vCPUs (AMD EPYC).", "r²SCAN single point with band energies (104 atoms, 40 k-points, bands at 14 k-points, spin-polarised, cell with vacuum): 13 min on 32 vCPUs (Intel Xeon).", "r²SCAN single point with band energies (26 atoms, 50 k-points, bands at 1 k-point, spin-polarised): 27 s on 16 vCPUs (AMD EPYC).", "HSE06 single point, with its SCF unconverged, 4 runs (104 atoms, 3 k-points, spin-polarised, cell with vacuum): 14 to 64 min each on 32 vCPUs, summing to 2.2 h.", "HSE06 single point, with its SCF unconverged, 3 runs (52 atoms, 6 k-points, spin-polarised, cell with vacuum): 10 to 12 min each on 16 vCPUs (AMD EPYC), summing to 33 min.", "r²SCAN relaxation in a fixed cell (26 atoms, 36 k-points, spin-polarised, cell with vacuum, 4 steps): 5.8 min on 16 vCPUs (AMD EPYC).", "r²SCAN relaxation in a fixed cell, 2 runs (52 atoms, spin-polarised, cell with vacuum, 8 steps): 53 min (8 k-points) and 89 min (36 k-points) on 32 vCPUs (AMD EPYC).", "r²SCAN relaxation in a fixed cell, with its SCF unconverged, 2 runs (52 atoms, spin-polarised, cell with vacuum): 12 min (8 k-points) and 25 min (36 k-points) on 16 vCPUs (AMD EPYC).", "HSE06 single point (26 atoms, 9 k-points, spin-polarised, cell with vacuum): 36 min on 16 vCPUs (AMD EPYC).", "HSE06 single point, unfinished, 3 runs (52 atoms, 6 k-points, spin-polarised, cell with vacuum): 5.0 h each on 16 vCPUs (AMD EPYC), summing to 15 h.", "Together these used 590 vCPU-hours.", "These runs were for 6 cuts of its faces together."]}}